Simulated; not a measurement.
{"formula": "PtZn2Ga", "space_group": "C2/m", "property": "Bader charges", "method": {"name": "r²SCAN, with Bader's analysis of the density", "program": "our DFT code", "known_error": "In our tests on over 100 crystals, our DFT code's and VASP's mean charges of an element differed by 0.01 e in the median, and by about 0.3 e at most, in perchlorates, where our DFT code's match a calculation with all the electrons."}, "notes": ["Sites are numbered by element in the order of the structure's list, and are given only where an element's atoms differ by 0.05 e or more.", "A Bader charge is not an oxidation state: in a salt it's usually smaller, and in an alloy it also counts how the atoms share the space.", "Our own script averages the atoms' charges, and gives any maximum of the density on a bond between two like atoms of a non-metal or metalloid to those atoms.", "Electrons between the atoms, as in an electride, count as an atom's unless the density has a maximum there.", "The values leave out spin–orbit coupling."], "structure": {"cell": {"a": 9.296, "b": 4.24, "c": 7.756, "beta": 125.74}, "sites": [["Pt", "4i", 0.3238, 0, 0.287], ["Zn", "2a", 0, 0, 0], ["Zn", "2c", 0, 0, 0.5], ["Zn", "4i", 0.3527, 0, 0.6394], ["Ga", "4i", 0.3153, 0, 0.9501]], "relaxed_in": "r²SCAN", "starting_structure": "a calculated one from the Alexandria database"}, "values": {"mean_charges_e": {"Pt": -1.2, "Zn": 0.41, "Ga": 0.38}, "charges_of_unlike_sites_e": {"Zn1": 0.35, "Zn2": 0.5, "Zn3": 0.4}, "mean_basin_volumes_Å3": {"Pt": 21.4, "Zn": 13.5, "Ga": 13.7}}, "ground_state": {"method": "r²SCAN", "program": "our DFT code", "energy_above_hull_meV_per_atom": 67, "magnetic_order": "none"}, "notes_on_the_results": {"notes": ["The remaining notes are on the crystal's structure and ground state.", "Another structure of this formula, one from Alexandria in space group P6_3/mmc, lies 65 meV per atom below the crystal."]}, "run_times": {"this_property": ["Our DFT code, r²SCAN single point with Bader charges (8 atoms, 768 k-points): 8 s on 16 vCPUs (AMD EPYC)."]}}